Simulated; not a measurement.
{"property": "hyperfine couplings of a paramagnetic defect, as ESR and ENDOR would see them", "host": "hafnon, HfSiO₄", "formula": "HfSiO4", "defect": "a vacancy of Hf", "symbol": "v_Hf", "charge": 1, "spin_S": "1/2", "method": "Every coupling is calculated by DFT, and not measured, in the plane-wave PAW program VASP 6.6.1 (a patched build), with the tensors as in Szász, Hornos, Marsman and Gali (Phys. Rev. B 88, 075202). Each is under its method's name: the screened hybrid HSE06; DD-PBE0, an unscreened hybrid with a share of 1/ε∞ = 0.269 of exact exchange (with ε∞ from r²SCAN in our DFT code); the meta-GGA r²SCAN; or the GGA PBEsol. With less exact exchange a trapped carrier tends to spread further. The cell has 180 sites, on r²SCAN's lattice from our DFT code, with the Γ point alone, a cutoff of 400 eV and the PAW files Hf_sv, O and Si_GW. The starting structure and the spin came from an earlier search over sites, shapes and spins, in r²SCAN and HSE06 in our DFT code. HSE06 relaxed it at that spin, aiming at forces under 0.05 eV/Å. Each method was then made self-consistent at that one structure and spin, from HSE06's orbitals. The contact term includes VASP's perturbative term for the core's polarisation at O, which VASP finds with a GGA's potential in every method. It leaves out the frozen core's polarisation at Hf and Si. No quadrupole coupling is given for Hf, as the field gradient there depends too much on the PAW file or on spin–orbit coupling. The calculation is scalar-relativistic, with no spin–orbit coupling, and so has no g shift and no orbital term. It has no vibrations either. Nuclear spins, moments and abundances are from EasySpin's table, after Stone (IAEA INDC(NDS)-0658 and 0650).", "lab_check": "For nuclei other than transition-metal guests' own, the method passed its check against 73 measured couplings of 45 centres: HSE06's median error in a coupling's size was 7%, with 65 within 30%. DD-PBE0's was 7%, r²SCAN's 10% and PBEsol's 19%. HSE06's median error in 16 measured quadrupole couplings' sizes was 8%, and 58 of 71 centres had the point group of their source's model. Signs weren't checked, and many of the measured values were read from abstracts or from others' tables. Another 8 measured centres have no finished calculation.", "known_error": "In tests in HSE06 on a few centres, the largest coupling of the atom with the most spin changed by up to 7% in a cell twice as large (5 centres, in SiC, AlN, Si₃N₄ and HfO₂), by up to 3% with a higher cutoff and finer grids (9 centres), and by under 1% when relaxed further (10). In the first two of those tests, weaker couplings changed by up to 11% and 6%. All of those were at the Γ point. For five more centres in smaller cells of InGaZnO₄, In₂O₃ and ZnO, three of them at a mean-value point, the higher cutoff and finer grids changed none by over 4%. In narrower gaps the spin reaches further, and the errors are larger: for Se⁺ in Si, in PBEsol, 512 sites on a mesh changed the nearest Si's coupling by about 20%, and a weaker one by over a factor of two. Each PAW file was tested on a few small radicals or free ions, against all-electron X2C in PySCF in the same functional, with the coupling's operator by our own code. Each isotope below has VASP's error in a for the worst test with s-like spin, and for the worst with pure p or d spin, whose a comes from polarisation alone, where there was such a test. Those errors are percentages of the all-electron HSE06 value, and a positive one lies on the side away from zero. With p or d spin, much of r²SCAN's and PBEsol's difference from HSE06 in a is this error in the core's treatment, so b and the atoms' spins compare the functionals more fairly. The field gradients weren't tested in that way. Quadrupole couplings of B, Zn, Ga, Ge and In may be somewhat off. Searching 61 defects again, with three times the random moves, found a lower state at 7 of their 183 stable charges (4%).", "definitions": "Couplings are for H = S·A·I, with the state's whole spin S, and include the sign of the isotope's magnetic moment. The isotropic part a is the contact term. The axial part b is half of the dipolar principal value of largest size, so an axial tensor has a + 2b along its axis and a − b across it. At g = 2, 28.0 MHz splits a line by 1 mT. Vzz is the electric field gradient's principal value of largest size, and η is |Vxx − Vyy|/|Vzz|. In the methods other than HSE06, b and Vzz are from the principal values whose axes lie nearest to HSE06's. An atom's spin is the net spin, in electrons, of all the space that is nearer to it than to any other atom, so a vacancy's is shared among its neighbours. The parts by angular momentum are those within its PAW sphere, which misses much of a diffuse orbital and can take in some of a neighbour's. Places are in Å from the defect's middle. They and the axes are in the Cartesian frame of the primitive cell below. A small v is a vacancy.", "notes": ["The search left doubts about this state, such as whether the rearranged host holds its carrier as much as the defect does, or whether it's the lowest."], "structure_in_HSE06": {"in_words": "An 8-fold site of Hf is empty. Of the host's other atoms, these have drawn together: O–O from 2.83 to 1.46 Å and O–O from 2.83 to 1.46 Å. Of the host's other atoms, these have drawn apart: O–Hf from 2.26 to 3.19 Å.", "atoms_as_element_x_y_z_spin": ["O 1.54 0.45 1.00 0.01", "O -0.40 -1.58 -1.01 0.00", "O -0.09 2.07 -0.43 0.88", "O -2.19 0.05 0.33 0.00", "O 0.59 1.07 1.91 0.00", "O -1.05 -0.64 -1.92 0.00", "O 1.42 0.07 -2.04 0.01", "O -0.04 -1.44 2.06 0.00"]}, "spin_on_all_atoms_by_element": {"HSE06": {"Hf": -0.01, "O": 1.02, "Si": -0.01}, "DD-PBE0": {"Hf": -0.01, "O": 1.01, "Si": -0.01}, "r²SCAN": {"Hf": -0.01, "O": 1.02, "Si": -0.01}, "PBEsol": {"Hf": -0.01, "O": 1.02, "Si": -0.01}}, "isotopes": {"¹⁷O": {"I": "5/2", "γ/2π_MHz/T": -5.774, "Q_barn": -0.0256, "natural_abundance_percent": 0.038, "tests_on_radicals": {"with s-like spin": {"all_electron_a_in_HSE06_MHz": -275, "VASP's_error_percent": {"HSE06": 3, "r²SCAN": 15, "PBEsol": 6}}, "with pure p spin": {"all_electron_a_in_HSE06_MHz": -58.8, "VASP's_error_percent": {"HSE06": 5, "r²SCAN": 69, "PBEsol": 19}}, "VASP's_error_in_b_in_HSE06_percent": 2}}, "²⁹Si": {"I": "1/2", "γ/2π_MHz/T": -8.465, "natural_abundance_percent": 4.6832, "tests_on_radicals": {"with s-like spin": {"all_electron_a_in_HSE06_MHz": -416, "VASP's_error_percent": {"HSE06": 1, "r²SCAN": -5, "PBEsol": 2}}, "with pure p spin": {"all_electron_a_in_HSE06_MHz": -145, "VASP's_error_percent": {"HSE06": 3, "r²SCAN": -15, "PBEsol": 8}}, "VASP's_error_in_b_in_HSE06_percent": -1}}, "¹⁷⁷Hf": {"I": "7/2", "γ/2π_MHz/T": 1.728, "Q_barn": 3.37, "natural_abundance_percent": 18.6, "tests_on_radicals": {"with pure d spin": "none", "with s-like spin": {"all_electron_a_in_HSE06_MHz": 511, "VASP's_error_percent": {"HSE06": 10, "r²SCAN": 10, "PBEsol": 12}}, "VASP's_error_in_b_in_HSE06_percent": -7}}}, "about_the_shells": "No symmetry was imposed on the runs. The approximate point group has those of the crystal's operations that keep the nearby atoms within 0.07 Å (0.2 Å in a flexible network, if its bonds match), and the main spins and their couplings within 15%, in HSE06 or on a mesh if one was run. Spins and tensors are averaged over it, since the supercell and its k-point often have less symmetry than the defect. Where they split like nuclei by more than that, the group found is too low. A shell is the nuclei of one element that lie about as far from the defect's middle and whose principal values match within about 5% of the largest, by symmetry or by chance. Its values are their mean, and its place, neighbours and axis are those of one of them. Only the defect's own atoms, those with the most spin and the most strongly coupled are given, and none that lies nearly as close to the defect's image in the next cell. The values are for one frozen structure, whose spin can be gathered on fewer atoms than ESR finds. A real centre that hops or tunnels between like distortions shows their average, and one on another of the host's sites may differ.", "approximate_point_group": "C1", "shells": [{"nucleus": "¹⁷O", "count": 1, "role": "the one with the most spin in HSE06", "place_Å": "-0.09 2.07 -0.43", "neighbours": "1 Si at 1.70 Å and 1 Hf at 2.34 Å", "spin_on_each_atom": {"HSE06": 0.876, "DD-PBE0": 0.885, "r²SCAN": 0.797, "PBEsol": 0.614}, "spin_in_its_sphere_in_HSE06": {"s": 0.012, "p": 0.696}, "isotropic_a_MHz": {"HSE06": -42.6, "DD-PBE0": -44.0, "r²SCAN": -89.7, "PBEsol": -18.4}, "core's_part_of_a_in_HSE06_MHz": 110, "axial_b_MHz": {"HSE06": -130, "DD-PBE0": -132, "r²SCAN": -120, "PBEsol": -90.2}, "principal_values_in_HSE06_MHz": [-303, 89.4, 86.0], "axis_of_b_in_HSE06": "0.97 -0.22 -0.11", "quadrupole_coupling_eQVzz/h_MHz": {"HSE06": -14.4, "DD-PBE0": -14.6, "r²SCAN": -12.9, "PBEsol": -8.82}, "η_in_HSE06": 0.33}, {"nucleus": "²⁹Si", "count": 1, "place_Å": "0.00 3.37 -1.52", "from_the_nearest_atom_with_the_most_spin_Å": 1.7, "neighbours": "4 O at 1.60 to 1.70 Å", "spin_on_each_atom": {"HSE06": -0.005, "DD-PBE0": -0.005, "r²SCAN": -0.01, "PBEsol": -0.006}, "spin_in_its_sphere_in_HSE06": {"s": -0.004, "p": -0.009, "d": 0.002}, "isotropic_a_MHz": {"HSE06": 31.7, "DD-PBE0": 31.8, "r²SCAN": 32.9, "PBEsol": 27.1}, "axial_b_MHz": {"HSE06": -0.99, "DD-PBE0": -0.98, "r²SCAN": -0.84, "PBEsol": -0.64}, "principal_values_in_HSE06_MHz": [33.2, 32.2, 29.8], "axis_of_b_in_HSE06": "-0.12 -0.55 0.83"}, {"nucleus": "¹⁷O", "count": 1, "place_Å": "-2.01 3.22 1.04", "from_the_nearest_atom_with_the_most_spin_Å": 2.68, "neighbours": "1 Si at 1.63 Å and 2 Hf at 2.12 to 2.33 Å", "spin_on_each_atom": {"HSE06": 0.041, "DD-PBE0": 0.038, "r²SCAN": 0.053, "PBEsol": 0.057}, "spin_in_its_sphere_in_HSE06": {"s": 0.001, "p": 0.037}, "isotropic_a_MHz": {"HSE06": -9.3, "DD-PBE0": -9.48, "r²SCAN": -11.3, "PBEsol": -5.87}, "core's_part_of_a_in_HSE06_MHz": 6.04, "axial_b_MHz": {"HSE06": -7.57, "DD-PBE0": -7.24, "r²SCAN": -9.38, "PBEsol": -9.38}, "principal_values_in_HSE06_MHz": [-24.4, -1.81, -1.66], "axis_of_b_in_HSE06": "0.60 -0.58 -0.55", "quadrupole_coupling_eQVzz/h_MHz": {"HSE06": 3.0, "DD-PBE0": 2.99, "r²SCAN": 2.76, "PBEsol": 2.59}, "η_in_HSE06": 0.85}, {"nucleus": "¹⁷⁷Hf", "count": 1, "place_Å": "0.05 3.35 1.52", "from_the_nearest_atom_with_the_most_spin_Å": 2.34, "neighbours": "8 O at 2.05 to 2.38 Å", "spin_on_each_atom": {"HSE06": -0.01, "DD-PBE0": -0.01, "r²SCAN": -0.011, "PBEsol": -0.009}, "spin_in_its_sphere_in_HSE06": {"p": -0.001, "d": -0.009}, "isotropic_a_MHz": {"HSE06": -12.4, "DD-PBE0": -12.4, "r²SCAN": -12.1, "PBEsol": -9.66}, "axial_b_MHz": {"HSE06": -0.57, "DD-PBE0": -0.58, "r²SCAN": -0.61, "PBEsol": -0.52}, "principal_values_in_HSE06_MHz": [-13.5, -12.0, -11.6], "axis_of_b_in_HSE06": "0.22 0.61 0.76"}, {"nucleus": "¹⁷O", "count": 1, "place_Å": "1.23 3.27 -2.55", "from_the_nearest_atom_with_the_most_spin_Å": 2.76, "neighbours": "1 Si at 1.60 Å and 2 Hf at 2.14 to 2.29 Å", "spin_on_each_atom": {"HSE06": 0.024, "DD-PBE0": 0.022, "r²SCAN": 0.036, "PBEsol": 0.045}, "spin_in_its_sphere_in_HSE06": {"p": 0.022}, "isotropic_a_MHz": {"HSE06": -1.7, "DD-PBE0": -1.77, "r²SCAN": -3.53, "PBEsol": -1.28}, "core's_part_of_a_in_HSE06_MHz": 3.7, "axial_b_MHz": {"HSE06": -4.71, "DD-PBE0": -4.47, "r²SCAN": -6.57, "PBEsol": -7.51}, "principal_values_in_HSE06_MHz": [-11.1, 3.09, 2.94], "axis_of_b_in_HSE06": "0.07 0.73 -0.68", "quadrupole_coupling_eQVzz/h_MHz": {"HSE06": -2.88, "DD-PBE0": -2.9, "r²SCAN": -2.55, "PBEsol": -2.22}, "η_in_HSE06": 0.81}, {"nucleus": "²⁹Si", "count": 1, "place_Å": "-3.28 3.27 0.00", "from_the_nearest_atom_with_the_most_spin_Å": 3.43, "neighbours": "4 O at 1.62 to 1.63 Å", "spin_on_each_atom": {"HSE06": -0.001, "DD-PBE0": -0.001, "r²SCAN": 0.0, "PBEsol": 0.0}, "isotropic_a_MHz": {"HSE06": 1.52, "DD-PBE0": 1.46, "r²SCAN": 2.08, "PBEsol": 2.12}, "axial_b_MHz": {"HSE06": -0.37, "DD-PBE0": -0.37, "r²SCAN": -0.34, "PBEsol": -0.25}, "principal_values_in_HSE06_MHz": [1.94, 1.82, 0.78], "axis_of_b_in_HSE06": "0.93 -0.36 -0.10"}, {"nucleus": "¹⁷⁷Hf", "count": 1, "place_Å": "-0.01 3.27 -4.47", "from_the_nearest_atom_with_the_most_spin_Å": 4.22, "neighbours": "8 O at 2.11 to 2.29 Å", "spin_on_each_atom": {"HSE06": 0.0, "DD-PBE0": 0.0, "r²SCAN": 0.0, "PBEsol": 0.0}, "isotropic_a_MHz": {"HSE06": -1.31, "DD-PBE0": -1.26, "r²SCAN": -1.44, "PBEsol": -1.66}, "axial_b_MHz": {"HSE06": 0.14, "DD-PBE0": 0.13, "r²SCAN": 0.17, "PBEsol": 0.2}, "principal_values_in_HSE06_MHz": [-1.5, -1.4, -1.03], "axis_of_b_in_HSE06": "1.00 -0.01 -0.08"}, {"nucleus": "¹⁷⁷Hf", "count": 1, "place_Å": "0.01 6.62 0.00", "from_the_nearest_atom_with_the_most_spin_Å": 4.56, "neighbours": "8 O at 2.09 to 2.28 Å", "spin_on_each_atom": {"HSE06": 0.0, "DD-PBE0": 0.0, "r²SCAN": -0.001, "PBEsol": -0.001}, "isotropic_a_MHz": {"HSE06": -1.14, "DD-PBE0": -1.12, "r²SCAN": -1.25, "PBEsol": -1.54}, "axial_b_MHz": {"HSE06": 0.05, "DD-PBE0": 0.05, "r²SCAN": 0.07, "PBEsol": 0.06}, "principal_values_in_HSE06_MHz": [-1.23, -1.16, -1.05]}], "agreement_between_methods": {"about": "Each is against HSE06. The overlap is 1 − Σ|s − s′|/Σ(|s| + |s′|) over all atoms, and is 1 where their spins are the same. The counts and the mean are over the shells above that have a principal value of 5 MHz or more in HSE06, and the mean is of the changes' sizes, in the principal value whose axis lies nearest to that of HSE06's largest. DD-PBE0 has nearly HSE06's share of exact exchange in this host, so their agreement is little test.", "DD-PBE0": {"overlap_of_the_atoms'_spins": 0.99, "shells_with_the_same_sign_of_a": "5 of 5", "same_strongest_shell": true, "mean_change_in_the_largest_principal_value_percent": 2}, "r²SCAN": {"overlap_of_the_atoms'_spins": 0.92, "shells_with_the_same_sign_of_a": "5 of 5", "same_strongest_shell": true, "mean_change_in_the_largest_principal_value_percent": 17}, "PBEsol": {"overlap_of_the_atoms'_spins": 0.74, "shells_with_the_same_sign_of_a": "5 of 5", "same_strongest_shell": true, "mean_change_in_the_largest_principal_value_percent": 24}}, "host_crystal": {"space_group": "I4_1/amd", "primitive_cell_Å": ["3.2906 3.2906 2.9854", "-3.2906 -3.2906 2.9854", "3.2906 -3.2906 -2.9854"], "supercell_matrix": [[3, 1, 1], [-1, 0, 2], [-2, -3, -2]], "nearest_image_Å": 13.7}, "run_times": ["a rough start in PBEsol or PBEsol+U, an HSE06 relaxation, and the couplings in HSE06 and then in the three other methods, in VASP (179 atoms): 12,065 s on 16 vCPUs (AMD EPYC)."]}